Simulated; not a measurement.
{"formula": "Tl2PdCl6", "space_group": "Fm-3m", "property": "lattice thermal conductivity", "of": {"temperature_K": 600}, "method": {"name": "the phonons' Boltzmann equation with three-phonon, four-phonon and isotope scattering, and wave-like tunnelling between branches, on forces from r²SCAN+rVV10", "program": "The DFT code, phono3py 4.13 and FourPhonon 1.3, with our own scripts for the force constants", "known_error": "In our tests near 300 K, some in PBEsol, crystals that were too anharmonic for this method or had imaginary modes came out at 0.3 to 4 times the measured value."}, "notes": ["The crystal is taken as perfectly ordered, and any mixing of its elements on one kind of site, as in a solid solution, would usually lower the conductivity, and greatly if their masses differ widely.", "Wavevectors q are in the reciprocal axes of the conventional cell.", "The vibrations are calculated without spin–orbit coupling, which can shift them with such heavy atoms."], "caution": "Some of these results are doubtful; see the notes after them.", "structure": {"cell": {"a": 9.669}, "sites": [["Tl", "8c", 0.25, 0.25, 0.25], ["Pd", "4a", 0, 0, 0], ["Cl", "24e", 0.2403, 0, 0]], "relaxed_in": "r²SCAN+rVV10", "starting_structure": "a calculated one, made by putting other elements into a structure from the Materials Project or the Crystallography Open Database and relaxing it with the learned potential PET-OMat"}, "values": {"conductivity_W_per_m_K": null}, "ground_state": {"method": "r²SCAN+rVV10", "program": "dft", "energy_above_hull_meV_per_atom": 0, "magnetic_order": "none"}, "notes_on_the_results": {"notes": ["The conductivity isn't settled, since at 600 K the calculated widths of its phonons are on average 16.2% of their frequencies, counting none as over 100%, and we trust this perturbation theory only up to 8%. Without four-phonon scattering, whose calculated rates are unsure once they are so high, the mean width would be 5.4%. The fitted force constants give no imaginary phonon.", "The solution itself came to 0.30 W/(m K), as a mean over directions. That and the figures below may be far off, and count as no values. In our tests, crystals that were too anharmonic mostly came out at 0.4 to 0.9 times their measured conductivities, but CuI at 4 times. The force constants were fitted to the forces in 56 randomly displaced supercells, with Born charges found by perturbation theory with r²SCAN.", "The heat capacity is 1.62 MJ/(m³ K). In displacements as large as classical thermal motion's, the cubic forces are 25% of the harmonic ones. The strongest bonds set that figure, which says little of a loosely held atom. Over all the modes, most of which carry little heat, the phonons' widths are on average 16.2% of their frequencies, and would be 5.4% without four-phonon scattering. Four-phonon collisions make 43% of the scattering of those that carry the heat.", "Half of the heat is carried by phonons below 20 cm⁻¹, and nine tenths below 140, in a spectrum that reaches 350 and whose widest gap runs from 194 to 287. Half is carried by free paths of over 5.7 nm, in modes that hold 0.42% of the heat capacity. Half is carried by phonons that are faster than 1.3 km/s, and half by those that live longer than 3.0 ps. These medians follow whichever modes still carry the heat, so more scattering can raise them.", "By frequency, in steps of 20 cm⁻¹ from zero, the shares of the heat are 49, 23, 10, 7, 1, 0, 0, 1, 2 and 3%, with 4% above 200. By branch, counted from the lowest at each wavevector, the first 6 carry 24, 19, 28, 1, 1 and 6%, and the other 21 together 21%.", "These are the 8 modes with the largest shares of the heat on this mesh of 1,331 wavevectors, each with its number of equivalent wavevectors, its frequency, speed and lifetime, and their joint share: branch 3 at q = (1/11, 1/11, 1/11), ×8, 15 cm⁻¹, 2.7 km/s, 12 ps, 10.8%; branch 3 at q = (2/11, 0, 0), ×6, 16 cm⁻¹, 2.5 km/s, 15 ps, 7.8%; branch 1 at q = (1/11, 1/11, 1/11), ×8, 8 cm⁻¹, 1.4 km/s, 23 ps, 5.2%; branch 2 at q = (1/11, 1/11, 1/11), ×8, 8 cm⁻¹, 1.4 km/s, 23 ps, 5.2%; branch 1 at q = (2/11, 2/11, 0), ×12, 11 cm⁻¹, 1.2 km/s, 17 ps, 3.4%; branch 1 at q = (3/11, 1/11, 1/11), ×24, 15 cm⁻¹, 1.4 km/s, 5.9 ps, 3.1%; branch 3 at q = (2/11, 2/11, 0), ×12, 24 cm⁻¹, 2.4 km/s, 3.4 ps, 2.8%; branch 3 at q = (3/11, 1/11, 1/11), ×24, 27 cm⁻¹, 2.3 km/s, 1.9 ps, 2.5%. The modes nearest Γ also stand for the longer waves that the mesh misses, so their shares, and those of the lowest frequencies, depend on the mesh. The four-phonon rates are sampled at random, so the lifetime and share of a mode that is scattered mostly that way can be far off.", "It would be 66% higher without four-phonon scattering, the same with one isotope of each element, and the same by relaxation times, which treat every collision as resisting the flow. Tunnelling between modes gives 46% of it, or 0.14 W/(m K), which is left out of the shares of the heat above. Our own correction for the longest sound waves, which phono3py's mesh samples poorly, gives 9% of the conductivity. In grains of 100 nm, whose walls scatter every phonon, it is 0.28 W/(m K), or 93% as much. That includes 0.14 W/(m K) of tunnelling, which was calculated again with the walls' scattering added to the modes' widths. Of the heat in those grains, tunnelling aside, half is carried below 23 cm⁻¹ and nine tenths below 160, and the lowest three branches carry 66%. Tunnelling isn't calculated again for the mean values without four-phonon scattering and with one isotope of each element, but is held at 0.14 W/(m K).", "By the fitted force constants, the lowest optical mode at Γ is 35 cm⁻¹, with 100% of its kinetic energy on Tl; and the lowest mode of the waves that double the cell, at L, is 28 cm⁻¹, moving the atoms mostly across the wavevector, with 77% of its kinetic energy on Tl and 15% on Cl. Under 40 cm⁻¹ the fit can be off by tens of cm⁻¹, and can hide a weak instability. A mode can be low because its atoms are heavy, so these shares needn't show which atom is held most loosely.", "At 600 K its phonons are strongly damped. Heat then also shifts their frequencies, which is left out, and can change the value by a third or more.", "A separate calculation of its harmonic spectrum, by frozen waves, found no imaginary mode at its own wavevectors.", "The remaining notes are on the crystal's structure and ground state.", "In our tests on compounds of Rh, Ir, Pd, Pt or Au with oxygen or a halogen, so narrow a gap in r²SCAN+rVV10 was typically 45 to 65% narrower than HSE06's, which may itself be too wide."]}, "run_times": {"this_property": ["Drawing of randomly displaced supercells: 1 s on 4 vCPUs (Intel Xeon).", "r²SCAN+rVV10 single point, 56 runs: from 5 s (36 atoms, 9 k-points) to 35 s (45 atoms, 2×2×2 k-mesh) on 16 vCPUs, summing to 13 min.", "r²SCAN+rVV10 single point, 4 runs (27 atoms, 9 k-points): 15 to 27 s each on 4 vCPUs (Intel Xeon), summing to 80 s.", "r²SCAN DFPT permittivity and Born charges with their ground state (9 atoms, 5×5×5 k-mesh, further k-points of its own for the field's response): 11 s on 16 vCPUs (Intel Xeon).", "phono3py and FourPhonon, phonon Boltzmann transport with three-phonon scattering and randomly sampled four-phonon processes, after a fit of force constants to given forces (9 atoms, 1,331 three-phonon q-points): 58 s on 16 vCPUs (AMD EPYC).", "Together these used 3.9 vCPU-hours."]}}